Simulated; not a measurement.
{"series": "Au through monolayer 1H-MoS₂ with two S vacancies, one in each face and as close as they can be, under biaxial tension", "what_changes": "the strain", "about": "These values are gathered from the members' own records, and the series may have further members that aren't given here. A pair of members is compared in the methods that have both. The methods disagree on it if two put it in opposite orders, each by more than any stated margin, and it's otherwise too close to tell if one is within that margin. Signs are counted likewise. A percentage is null where the mean size is within the margin. Agreement between methods doesn't show that they're right.", "quantities": [{"quantity": "the barrier for one neutral atom to pass through, from where it lands on the upper face (0 where it falls into the opening; a low one can hide a deep trap, as it leaves out the energy to get away), in eV", "methods_and_checks": ["Plane-wave PAW DFT in our DFT code, on a neutral, free-standing sheet. r²SCAN+rVV10 (in TaS₂ and NbS₂, rev-vdW-DF2) relaxed the minima and paths, which the learned potential PET-MAD-S 1.6 proposed, and the other functionals are single points at its structures. The barriers are unchecked, as we found no measured one for a metal's passage through a known opening. Against related measurements, mostly on supported sheets or bulk crystals, r²SCAN+rVV10 missed two of our marks. Taking a top under the free atom's energy plus 0.3 eV as passable, it gave 4 of 5 reported outcomes (3 of them inferred with DFT's help), but not the only one that was blocked, Au at bilayer silica. For K on graphene it gave a binding 46% (0.46 eV) stronger, and a height just over 7% lower, than those on graphite, against marks of 25% and 7%. It met our marks on 6 bond lengths in graphene's holes (1.2% off on average; 4 are EXAFS fits of N-doped carbon powders) and on adatoms' sites and magnetism (5 of 6 right, but not Co's site). The search can miss a lower path or minimum. A second one, with other random starts and twice the effort, moved 5 of 58 random cases' barriers by over 0.1 eV: one down by 0.4 eV (53%), and four up by 8 to 14%. Another learned potential led DFT to a barrier over 0.1 eV lower in 2 of 27 (by 4 to 5%), and to such a deeper minimum in 1 of 28 (by 7% of its binding). Cells about twice as large moved 10 barriers by 0.05 eV on average (1.5% of their mean, but 45% of the smallest), and their binding energies by up to 7%, though the cases that depend most on the k-mesh weren't among them. In 4 cases VASP, on the same structures, differed by up to 0.02 eV in the barrier (at most 8%) and up to 0.13 eV in the binding energy (29% of that one)."], "members": [{"member": "0%", "r²SCAN+rVV10": 3.35, "HSE06+rVV10": 3.09, "rev-vdW-DF2": 3.37, "RPBE": 3.73}, {"member": "2%", "note": "In r²SCAN+rVV10 the opening holds the atom 2.4 eV more tightly than the perfect sheet does, so getting away costs more than passing. The top is a crossing of two electronic states, and not a smooth saddle. Other functionals would put that crossing elsewhere, so their single points there are probably too low.", "r²SCAN+rVV10": 2.12, "HSE06+rVV10": 1.84, "rev-vdW-DF2": 2.2, "RPBE": 2.4}, {"member": "4%", "note": "In r²SCAN+rVV10 the opening holds the atom 2.7 eV more tightly than the perfect sheet does, so getting away costs more than passing.", "r²SCAN+rVV10": 1.04, "HSE06+rVV10": 0.86, "rev-vdW-DF2": 1.21, "RPBE": 1.58}, {"member": "6%", "note": "A negative barrier means that those single points put the top's structure under the landing's, so that they show no barrier at that structure. In r²SCAN+rVV10 the opening holds the atom 3.2 eV more tightly than the perfect sheet does, so getting away costs more than passing.", "r²SCAN+rVV10": 0.1, "HSE06+rVV10": -0.04, "rev-vdW-DF2": 0.25, "RPBE": 0.3}], "agreement": {"margin": 0.1, "all methods": {"on_each_member's_sign": {"agree": 3, "disagree": 0, "too_close_to_tell": 1}, "on_each_pair's_order": {"agree": 6, "disagree": 0}}, "HSE06+rVV10 against r²SCAN+rVV10": {"on_each_member's_sign": {"agree": 3, "disagree": 0, "too_close_to_tell": 1}, "on_each_pair's_order": {"agree": 6, "disagree": 0}, "mean_difference": -0.215, "mean_absolute_difference_as_percent_of_the_mean_size": 13.0, "mean_absolute_difference_in_changes_between_members_as_percent_of_their_mean_size": 4.6}, "rev-vdW-DF2 against r²SCAN+rVV10": {"on_each_member's_sign": {"agree": 3, "disagree": 0, "too_close_to_tell": 1}, "on_each_pair's_order": {"agree": 6, "disagree": 0}, "mean_difference": 0.105, "mean_absolute_difference_as_percent_of_the_mean_size": 6.4, "mean_absolute_difference_in_changes_between_members_as_percent_of_their_mean_size": 4.8}, "RPBE against r²SCAN+rVV10": {"on_each_member's_sign": {"agree": 3, "disagree": 0, "too_close_to_tell": 1}, "on_each_pair's_order": {"agree": 6, "disagree": 0}, "mean_difference": 0.35, "mean_absolute_difference_as_percent_of_the_mean_size": 21.2, "mean_absolute_difference_in_changes_between_members_as_percent_of_their_mean_size": 10.3}}}, {"quantity": "the atom's binding energy in the deepest minimum that was found at the opening with the sheet's atoms in their places, from the free atom (positive where it binds), in eV", "methods_and_checks": ["Plane-wave PAW DFT in our DFT code, on a neutral, free-standing sheet. r²SCAN+rVV10 (in TaS₂ and NbS₂, rev-vdW-DF2) relaxed the minima and paths, which the learned potential PET-MAD-S 1.6 proposed, and the other functionals are single points at its structures. The barriers are unchecked, as we found no measured one for a metal's passage through a known opening. Against related measurements, mostly on supported sheets or bulk crystals, r²SCAN+rVV10 missed two of our marks. Taking a top under the free atom's energy plus 0.3 eV as passable, it gave 4 of 5 reported outcomes (3 of them inferred with DFT's help), but not the only one that was blocked, Au at bilayer silica. For K on graphene it gave a binding 46% (0.46 eV) stronger, and a height just over 7% lower, than those on graphite, against marks of 25% and 7%. It met our marks on 6 bond lengths in graphene's holes (1.2% off on average; 4 are EXAFS fits of N-doped carbon powders) and on adatoms' sites and magnetism (5 of 6 right, but not Co's site). The search can miss a lower path or minimum. A second one, with other random starts and twice the effort, moved 5 of 58 random cases' barriers by over 0.1 eV: one down by 0.4 eV (53%), and four up by 8 to 14%. Another learned potential led DFT to a barrier over 0.1 eV lower in 2 of 27 (by 4 to 5%), and to such a deeper minimum in 1 of 28 (by 7% of its binding). Cells about twice as large moved 10 barriers by 0.05 eV on average (1.5% of their mean, but 45% of the smallest), and their binding energies by up to 7%, though the cases that depend most on the k-mesh weren't among them. In 4 cases VASP, on the same structures, differed by up to 0.02 eV in the barrier (at most 8%) and up to 0.13 eV in the binding energy (29% of that one)."], "members": [{"member": "0%", "r²SCAN+rVV10": 3.13, "HSE06+rVV10": 3.17, "rev-vdW-DF2": 2.74, "RPBE": 1.78}, {"member": "2%", "note": "The top is a crossing of two electronic states, and not a smooth saddle. Other functionals would put that crossing elsewhere, so their single points there are probably too low.", "r²SCAN+rVV10": 3.45, "HSE06+rVV10": 3.53, "rev-vdW-DF2": 3.02, "RPBE": 2.07}, {"member": "4%", "r²SCAN+rVV10": 3.82, "HSE06+rVV10": 3.99, "rev-vdW-DF2": 3.32, "RPBE": 2.37}, {"member": "6%", "r²SCAN+rVV10": 4.35, "HSE06+rVV10": 4.7, "rev-vdW-DF2": 3.6, "RPBE": 2.65}], "agreement": {"margin": 0.1, "all methods": {"on_each_member's_sign": {"agree": 4, "disagree": 0}, "on_each_pair's_order": {"agree": 6, "disagree": 0}}, "HSE06+rVV10 against r²SCAN+rVV10": {"on_each_member's_sign": {"agree": 4, "disagree": 0}, "on_each_pair's_order": {"agree": 6, "disagree": 0}, "mean_difference": 0.16, "mean_absolute_difference_as_percent_of_the_mean_size": 4.3, "mean_absolute_difference_in_changes_between_members_as_percent_of_their_mean_size": 25.3}, "rev-vdW-DF2 against r²SCAN+rVV10": {"on_each_member's_sign": {"agree": 4, "disagree": 0}, "on_each_pair's_order": {"agree": 6, "disagree": 0}, "mean_difference": -0.517, "mean_absolute_difference_as_percent_of_the_mean_size": 14.0, "mean_absolute_difference_in_changes_between_members_as_percent_of_their_mean_size": 28.5}, "RPBE against r²SCAN+rVV10": {"on_each_member's_sign": {"agree": 4, "disagree": 0}, "on_each_pair's_order": {"agree": 6, "disagree": 0}, "mean_difference": -1.47, "mean_absolute_difference_as_percent_of_the_mean_size": 39.9, "mean_absolute_difference_in_changes_between_members_as_percent_of_their_mean_size": 27.8}}}]}